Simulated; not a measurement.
{"formula": "BaHf(BO3)2", "space_group": "R-3c", "property": "large polarons", "method": {"name": "r²SCAN, by Fröhlich's model and Feynman's solution of it, from the band masses, the Born charges and the vibrations at Γ", "program": "dft", "known_error": "In our tests on six simple semiconductors and halides, the electrons' coupling lay within 20% of the value that follows from measurements in five (listed by Devreese, arXiv:cond-mat/0004497) and was half of it in CuCl (whose measured phonon we took from memory), and holes, edges of d or f bands and compounds of Pb, Bi or Po weren't tested."}, "notes": ["Spin–orbit coupling is left out. Where an edge is made of the levels of Hf, other than s levels, it can change that carrier's mass severalfold, and the other values change with the mass.", "Masses are in electron masses, at the polar phonons' energy from each band edge, and α is the Fröhlich coupling. The model leaves out short-range forces, which can trap a carrier whatever its α.", "The remaining notes are on the crystal's structure and ground state.", "The gap in r²SCAN is typically 20 to 30% too narrow, by our tests."], "caution": "Some of these results are doubtful; see the notes after them.", "values": {"electron_frohlich_coupling": 4.61, "electron_polaron_binding_meV": 263, "electron_polaron_mass_m_e": 4.1, "hole_frohlich_coupling": 7.68, "hole_polaron_binding_meV": null, "hole_polaron_mass_m_e": null, "mean_longitudinal_polar_phonon_meV": 55}, "structure": {"cell": {"a": 5.155, "c": 33.951}, "sites": [["Ba", "6a", 0, 0, 0.25], ["Hf", "6b", 0, 0, 0], ["B", "12c", 0, 0, 0.1312], ["O", "36f", 0.0334, 0.4594, 0.2971]], "relaxed_in": "r²SCAN", "starting_structure": "a measured one from the Crystallography Open Database"}, "ground_state": {"method": "r²SCAN", "program": "dft", "energy_above_hull_meV_per_atom": 0, "magnetic_order": "none"}, "notes_on_the_results": {"notes": ["ε∞ is 3.19 and ε₀ is 11.8, and 1/ε∞ − 1/ε₀, as a mean over directions, is 0.229. The longitudinal polar modes that screen most lie between 14 and 172 meV. One mean stands for them only roughly.", "Electrons, at Γ: the conductivity mass is 1.2, and α uses ⟨√m⟩² = 1.3. Summed over the polar modes, α is 4.61, and with a mean phonon of 53 meV the length √(ħ/2mω) is 7.4 Å. The polaron is bound by 263 meV, and its mass is 4.1. By direction and band, the masses run from about 0.86 to 2.9 or more, so one mass stands for them only roughly.", "Holes, at Γ: the conductivity mass is 3.5, and α uses ⟨√m⟩² = 3.8. Summed over the polar modes, α is 7.68, and with a mean phonon of 54 meV the length √(ħ/2mω) is 4.3 Å. The polaron is bound by 498 meV, and its mass is 88. The polaron's binding and mass count as no value, since so strongly coupled a carrier may well trap itself and hop, which a large polaron's model doesn't describe.", "Each band within 0.12 eV of an edge is calculated out to 0.4 Å⁻¹ from it, and interpolated smoothly between the calculated directions. The conductivity mass is from the carriers' mean squared speed in those bands, by Boltzmann's weights. Their kT is set to two fifths of the phonons' energy, so that a parabolic band's current would be carried at that energy.", "For the coupling and the range of masses, a band is taken as a parabola in each direction, which understates α and the polaron's mass where it flattens further out. Where it doesn't reach the phonons' energy, the parabola is fitted where it comes nearest to that, and is rough. In the coupling, a split-off band counts by its Boltzmann factor at 300 K, or is left out if it's over 0.04 eV away and flat in some direction. A polaron's mass is the conductivity mass times the factor that Feynman's whole solution gives for the ellipsoid that best fits its band.", "The remaining notes are on the crystal's structure and ground state.", "The crystal's relaxation began in space group R3c with 20 atoms in the primitive cell, and ended within 0.03 Å of the higher symmetry of space group R-3c."]}, "run_times": {"this_property": ["r²SCAN DFPT Γ-point phonons, permittivity and Born charges with their ground state (20 atoms, 49 k-points): 8.2 min on 16 vCPUs (AMD EPYC).", "r²SCAN single point with band energies (20 atoms, 49 k-points, bands at 56 k-points): 12 s on 16 vCPUs (Intel Xeon).", "Together these used 2.2 vCPU-hours."]}}